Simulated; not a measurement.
{"formula": "SrCuMn2Se4", "space_group": "Cmcm", "property": "orbital make-up of the electronic states", "method": {"name": "r²SCAN, with Löwdin's projections of the states", "program": "our DFT code", "known_error": "In our tests on 61 crystals, our DFT code and VASP agreed within 0.05 eV on a centre and 1 point on a share nine times in ten, but another choice of orbitals often changes a share by 10 to 60% of itself, and typically moves a centre by 0.1 eV, or by 0.3 for an early metal's d and 0.7 for a metal's p."}, "notes": ["Our DFT code projects the states on free atoms' orbitals, made orthogonal by Löwdin's method, and our own script averages over energy, so counts and shares are approximate.", "A shell's centre is the mean energy of the middle 80% of its filled states, over all its element's atoms, and its marks are the means around their 10% and 90% points. Its count includes its share of the bonds, so a formally empty shell has one too.", "Energies are from the Fermi level, and states are counted down to −12 eV, or −17 for Se 4p. A shell may have gaps between its marks, so its centre is a mean and needn't be a level. Weight in a distant band can pull a mark far out, and the centre too.", "Densities of states are of both spins, and are converged to about 5%, except beside narrow peaks and in dips. Those at the Fermi level are averaged over about 0.1 eV, so beside a steep edge they take in its tail.", "The rest of the states lies in shells that aren't named, such as most elements' outer s, or in no orbital, as between the atoms. Most metals' empty p shells aren't projected on, so their neighbours' counts and shares take in part of that weight.", "The empty d shell of Sr is projected on for the shares, and not for the counts.", "The d shell of Sr is wide enough to take in part of the neighbours' states, so its weight at the Fermi level can be too high.", "These states are calculated without spin–orbit coupling, which would split Se 4p.", "The remaining notes are on the crystal's structure and ground state.", "Without a U, r²SCAN can turn an insulating sulfide or selenide with moments into a metal, as r²SCAN did GaV₄S₈ in our tests, though most such metals had no gap in HSE06 either.", "r²SCAN can give a metal moments that are too large, or that the real one lacks, and can choose the wrong order."], "structure": {"cell": {"a": 3.956, "b": 12.991, "c": 13.566}, "sites": [["Sr", "4c", 0, 0.1239, 0.25], ["Cu", "4c", 0, 0.846, 0.25], ["Mn", "8f", 0, 0.3703, 0.0624], ["Se", "4a", 0, 0, 0], ["Se", "4c", 0, 0.4457, 0.25], ["Se", "8f", 0, 0.2647, 0.6068]], "relaxed_in": "r²SCAN", "starting_structure": "a calculated one from the Alexandria database"}, "values": {"filled_shells": {"Cu 3d": {"electrons_per_atom": 9.7, "centre_eV": -2.4, "lower_mark_eV": -4.0, "upper_mark_eV": -1.0}, "Mn 3d": {"electrons_per_atom": 5.3, "centre_eV": -3.43, "lower_mark_eV": -4.5, "upper_mark_eV": -1.7}, "Se 4p": {"electrons_per_atom": 5.1, "centre_eV": -2.97, "lower_mark_eV": -5.0, "upper_mark_eV": -0.8}}, "states_at_the_fermi_level_per_eV_per_atom": 0.41, "mean_states_per_eV_per_atom_in_ranges_from_the_fermi_level": {"−1.5 to 0 eV": 0.68, "−0.3 to 0 eV": 0.41, "0 to 0.3 eV": 0.35, "0 to 1.5 eV": 0.098}, "shares_at_the_fermi_level_percent": {"Se 4p": 65, "Mn 3d": 15, "Cu 3d": 13, "Sr 4d": 3, "the rest": 4}, "states_at_the_fermi_level_per_eV_per_atom_of_its_element": {"Sr 4d": 0.09, "Cu 3d": 0.43, "Mn 3d": 0.25, "Se 4p": 0.54}}, "ground_state": {"method": "r²SCAN", "program": "our DFT code", "energy_above_hull_meV_per_atom": 82, "magnetic_order": "ferromagnetic"}, "notes_on_the_results": {"notes": ["Within 1.5 eV of the Fermi level the density of states, per eV and atom and averaged over about 0.1 eV, is highest (1.11) at the lower end of that range. Unaveraged, it is under 0.002, as in a gap or a very light band, from about +0.53 to +1.13 eV."]}, "run_times": {"this_property": ["Our DFT code, r²SCAN single point with density of states, 2 runs (16 atoms, 243 k-points, 1,445-point k-mesh for the density of states, spin-polarised): 2.6 to 3.5 min each on 16 vCPUs (AMD EPYC).", "Of these, the runs added for the analysis of the shells (methods run: r²SCAN) used 42 vCPU-minutes.", "Of these, the runs added for the analysis of the Fermi level (methods run: r²SCAN) used 56 vCPU-minutes.", "A calculation may also rest on runs that weren't added for it."]}}